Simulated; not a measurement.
{"molecule": "Cu(nacnac)(PF3)", "what": "The cross section and rate for the ionisation of (N,N'-dimethyl-2,4-pentanediiminato)(trifluorophosphine)copper by electrons, with its polarisability, in the gas", "formula": "C7H13CuF3N2P", "ligands": {"nacnac": "N,N'-dimethyl-2,4-pentanediiminato", "PF3": "trifluorophosphine"}, "about": "Each species is calculated as one molecule in vacuum, in its lowest form found. Molecules are chosen to fill series, and some have never been made.", "series": ["The ions of Cu(PF3)X, in the gas", "The ions of Cu(nacnac)L (L neutral), in the gas"], "method": {"structure": "The lowest form found of the neutral, a singlet, from starts that the learned potential OrbMol-v2 proposed. It was relaxed in ωB97X-D3(BJ), in PySCF.", "cross_section": "The binary-encounter-Bethe (BEB) model of Kim and Rudd (Phys. Rev. A 50, 3954), a formula with no fitted constant, on the binding and kinetic energies of Hartree–Fock orbitals from PySCF 2.15.1. Those are in def2-TZVP. The level with the largest share (99%) of the orbital that ωB97X-D3(BJ)'s ion lacks is moved to ωB97M-V's vertical ionisation energy, as is any that lies above that, and the others keep Hartree–Fock's energies, which are often too deep. The rates depend strongly on those levels, so they're rougher than the peak. It's the total over all the ions that a collision gives, but leaves out excitation followed by autoionisation. Orbitals of like energies are listed together. Atoms beyond Ne have that basis uncontracted, and SBKJC core potentials, after Huo and Kim (Chem. Phys. Lett. 319, 576). Ionisation from those cores is left out.", "on_G₀W₀'s_levels": "The same sum, on ωB97X-D3(BJ)'s orbitals in that basis, with their binding energies from PySCF's G₀W₀ (density-fitted, by analytic continuation), and with no level moved. Each estimates a band of the photoelectron spectrum, without spin–orbit coupling, though beyond about 20 eV a real band often breaks up into satellites. Levels that DFT puts deeper than 40 eV only keep DFT's energies, and are marked so. A level's make-up is Löwdin's, in the free atoms' orbitals.", "dipole_and_polarisability": "ωB97M-V without its VV10 term, in PySCF, with all electrons in x2c-TZVPPall and diffuse functions. The polarisability is the electronic part alone, from the dipole in small static fields."}, "checks_against_measurements": ["On 1 measured peak cross section of a transition metal's compound, BEB on Hartree–Fock's levels is off by 0.30 Å² (2.0%), but that is too few to judge. BEB on G₀W₀'s levels is off by 9.7%.", "The rates, and the cross sections away from the peak, aren't checked.", "On 23 measured first photoelectron bands of transition metals' compounds (mostly closed shells), G₀W₀ is off by a mean of 0.25 eV (2.6%) and at most 0.7 eV, which passes the limit of 5% that was set beforehand. Their deeper levels aren't checked.", "On 16 measured polarisabilities (of hydrides, halides, three metallocenes and OsO4), ωB97M-V is off by a mean of 0.31 Å³ (3.6%), which passes the limit of 6% that was set beforehand, as do its trends. It had no case like this one, so this counts as unchecked."], "doubts": ["Some of these results are doubtful; see the notes after them."], "vertical_ionisation_energy_eV": {"ωB97M-V": 6.84, "PBE0-D3(BJ)": 6.79, "r²SCAN-D4": 6.79, "B2GP-PLYP-D3(BJ)": 7.07}, "Hartree–Fock_orbitals_[binding_eV,kinetic_eV,electrons]": [[7.2, 36.9, 2, "moved to the ionisation energy"], [9.6, 105.6, 2], [10.4, 54.6, 2], [11.4, 102.9, 2], [12.1, 54.6, 2], [12.3, 153.8, 2], [13.2, 116.8, 2], [13.7, 38.8, 2], [13.8, 191.3, 2], [13.8, 223.9, 4], [14.2, 80.0, 2], [14.7, 28.7, 4], [14.8, 34.4, 2], [14.8, 39.7, 2], [15.5, 44.1, 2], [15.8, 111.1, 2], [16.1, 48.8, 2], [16.5, 27.7, 4], [17.4, 40.8, 2], [17.8, 38.2, 2], [18.6, 90.8, 2], [18.8, 43.6, 2], [19.0, 88.6, 4], [20.2, 81.8, 4], [20.5, 42.3, 2], [21.5, 68.3, 2], [22.0, 75.4, 4], [24.0, 40.5, 2], [24.9, 39.2, 2], [25.6, 62.1, 2], [25.7, 37.1, 2], [27.0, 38.6, 2], [28.1, 40.8, 2], [32.8, 48.5, 4], [45.0, 104.7, 4], [46.5, 92.7, 2], [92.3, 137.6, 6], [141.0, 72.3, 2], [305.8, 435.9, 14], [422.6, 601.9, 4], [717.2, 1013.4, 6]], "BEB_cross_section_Å²": {"8 eV": 0.345, "10 eV": 0.957, "12 eV": 1.74, "15 eV": 3.37, "20 eV": 7.88, "30 eV": 16.1, "50 eV": 24.3, "70 eV": 27.0, "100 eV": 27.5, "200 eV": 23.6, "500 eV": 14.9, "1000 eV": 9.34}, "its_peak": {"eV": 90, "Å²": 27.6}, "BEB_rate_coefficient_for_Maxwellian_electrons_m³_per_s": {"kT = 2 eV": {"value": 1.2e-15, "with_the_methods'_highest_and_lowest_ionisation_energies": [1e-15, 1.2e-15]}, "kT = 3 eV": {"value": 6.3e-15, "with_the_methods'_highest_and_lowest_ionisation_energies": [5.8e-15, 6.4e-15]}, "kT = 5 eV": {"value": 3.3e-14, "with_the_methods'_highest_and_lowest_ionisation_energies": [3.2e-14, 3.3e-14]}, "kT = 10 eV": {"value": 1.7e-13, "with_the_methods'_highest_and_lowest_ionisation_energies": [1.6e-13, 1.7e-13]}}, "on_G₀W₀'s_levels": {"G₀W₀_levels_[binding_eV,kinetic_eV,electrons,make-up]": [[7.0, 40.8, 2, "46% N 2p, 45% C 2p"], [8.1, 124.1, 2, "37% N 2p, 32% Cu 3d"], [9.0, 184.1, 2, "57% Cu 3d"], [9.2, 115.1, 2, "33% N 2p, 31% Cu 3d"], [9.6, 214.7, 2, "77% Cu 3d"], [10.0, 196.4, 2, "72% Cu 3d"], [10.4, 182.4, 2, "68% Cu 3d"], [11.0, 126.6, 2, "43% C 2p, 42% Cu 3d"], [11.3, 110.8, 2, "33% Cu 3d, 28% N 2p"], [11.4, 78.2, 2, "42% C 2p, 23% Cu 3d"], [12.6, 38.2, 2, "55% C 2p, 29% H 1s"], [12.7, 59.4, 2, "50% C 2p, 23% H 1s"], [13.6, 85.1, 2, "29% F 2p, 21% Cu 3d"], [13.7, 34.8, 2, "55% C 2p, 33% H 1s"], [13.8, 29.0, 6, "60% C 2p, 35% H 1s"], [14.3, 36.6, 2, "56% C 2p, 25% H 1s"], [14.6, 45.2, 2, "50% C 2p, 30% N 2p"], [15.2, 26.6, 4, "57% C 2p, 24% H 1s"], [15.7, 35.8, 2, "53% C 2p, 20% N 2p"], [15.9, 92.9, 2, "100% F 2p"], [16.1, 36.2, 2, "53% C 2p, 24% N 2p"], [16.3, 89.2, 4, "96% F 2p"], [16.9, 42.4, 2, "35% C 2p, 25% N 2p"], [17.5, 81.7, 4, "98% F 2p"], [18.1, 42.7, 2, "48% C 2p, 22% C 2s"], [18.7, 61.9, 2, "70% F 2p"], [19.5, 76.2, 4, "83% F 2p"], [21.0, 41.6, 2, "39% C 2s, 25% H 1s"], [21.9, 40.6, 2, "38% C 2s, 29% H 1s"], [22.4, 36.9, 2, "40% C 2s, 27% H 1s"], [22.6, 63.0, 2, "57% F 2p, 25% P 3s"], [23.5, 39.7, 2, "50% C 2s, 22% H 1s"], [24.1, 41.5, 2, "52% C 2s"], [27.7, 49.3, 4, "40% N 2s, 32% C 2s"], [38.3, 105.4, 4, "88% F 2s"], [39.8, 90.2, 2, "75% F 2s"], [79.3, 137.5, 6, "100% Cu 3p", "DFT's"], [123.2, 72.1, 2, "99% Cu 3s", "DFT's"], [279.8, 435.5, 14, "99% C 1s", "DFT's"], [391.8, 601.4, 4, "100% N 1s", "DFT's"], [675.1, 1012.8, 6, "100% F 1s", "DFT's"]], "BEB_cross_section_Å²": {"8 eV": 0.269, "10 eV": 1.05, "12 eV": 2.17, "15 eV": 4.58, "20 eV": 10.6, "30 eV": 20.4, "50 eV": 29.5, "70 eV": 32.3, "100 eV": 32.6, "200 eV": 27.7, "500 eV": 17.4, "1000 eV": 10.9}, "its_peak": {"eV": 87, "Å²": 32.7}, "BEB_rate_coefficient_for_Maxwellian_electrons_m³_per_s": {"kT = 2 eV": 1.3e-15, "kT = 3 eV": 7.8e-15, "kT = 5 eV": 4.3e-14, "kT = 10 eV": 2.1e-13}, "agreement": "Its first level, at 6.98 eV, is 2% above ωB97M-V's vertical ionisation energy. Its peak is 19% above that on Hartree–Fock's levels, and its rate at kT = 3 eV is 25% above theirs."}, "in_ωB97M-V": {"dipole_moment_D": 0.97, "mean_polarisability_Å³": 23.8}, "atoms_in_ωB97X-D3(BJ)_Å": "Cu 0.000 0.000 0.000; C 3.914 1.187 1.158; C 2.592 0.457 1.019; N 1.675 0.935 0.191; C 1.973 2.154 -0.552; C 2.437 -0.706 1.804; C 1.339 -1.589 1.910; C 1.504 -2.748 2.874; N 0.205 -1.464 1.238; C -0.848 -2.449 1.457; H 3.758 2.217 1.514; H 4.578 0.674 1.865; H 4.429 1.256 0.186; H 1.105 2.425 -1.167; H 2.189 3.010 0.110; H 2.836 2.033 -1.230; H 3.294 -0.959 2.429; H 1.384 -3.711 2.353; H 0.738 -2.712 3.665; H 2.492 -2.732 3.350; H -1.723 -2.186 0.847; H -1.178 -2.486 2.510; H -0.536 -3.469 1.169; F -1.619 -0.182 -2.682; P -1.625 0.437 -1.245; F -1.952 1.919 -1.636; F -3.075 0.017 -0.823", "notes_on_the_results": {"doubts": ["In the reference determinant of B2GP-PLYP-D3(BJ), Cu(nacnac)(PF3)⁺ at the neutral's structure is a mixture of spins (⟨S²⟩ is 0.94, against 0.75 for a pure doublet), which makes B2GP-PLYP-D3(BJ) less sure."]}, "run_times": ["ωB97X-D3(BJ) relaxations of a neutral species, with its vibrations, and its single points in four functionals and with spin–orbit coupling, and its ions at that structure, its Hartree–Fock orbitals and its dipole in small fields, in PySCF (27 atoms): 2,984 s on 16 vCPUs (Intel Xeon).", "ωB97X-D3(BJ) single points of a neutral and its cation, with the neutral's Hartree–Fock orbitals and G0W0 levels, in PySCF (27 atoms): 526 s on 16 vCPUs (AMD EPYC)."]}